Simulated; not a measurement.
{"formula": "CaB4O7", "space_group": "P2_1/c", "property": "relaxed structure and ground state", "method": {"name": "LDA", "program": "dft", "in_general": "The crystal is relaxed with density functional theory in a plane-wave PAW code, using LDA, the local density approximation, with spin. DFT starts from a learned potential's guess (PET-MAD or PET-OMat) where that lies near the starting structure, and from the starting structure too where the guess goes far. A few collinear magnetic orders are tried wherever a moment survives, and the relaxation keeps the starting symmetry unless such an order lowers it. All this is at 0 K, for perfectly ordered crystals, without zero-point energy, spin–orbit coupling, a Hubbard U or long-range dispersion forces.", "caveats": ["Its PAW files were made for PBE, and in tests two programs' LDA formation energies typically differed by 0.01 eV per atom, and by 0.02 in oxides."]}, "structure": {"cell": {"a": 7.686, "b": 9.77, "c": 14.222, "beta": 121.72}, "sites": [["Ca", "4e", 0.0176, 0.118, 0.3479], ["Ca", "4e", 0.362, 0.0807, 0.0655], ["B", "4e", 0.083, 0.5685, 0.6794], ["B", "4e", 0.1199, 0.7092, 0.5471], ["B", "4e", 0.2221, 0.1059, 0.8006], ["B", "4e", 0.2314, 0.1793, 0.2115], ["B", "4e", 0.2749, 0.6741, 0.8658], ["B", "4e", 0.2899, 0.5858, 0.0333], ["B", "4e", 0.3046, 0.107, 0.6529], ["B", "4e", 0.4353, 0.7048, 0.5404], ["O", "4e", 0.0159, 0.1468, 0.9292], ["O", "4e", 0.0689, 0.0222, 0.8003], ["O", "4e", 0.1184, 0.6517, 0.0412], ["O", "4e", 0.152, 0.2504, 0.2628], ["O", "4e", 0.2029, 0.0468, 0.1785], ["O", "4e", 0.2174, 0.5776, 0.9138], ["O", "4e", 0.2173, 0.6724, 0.7577], ["O", "4e", 0.2548, 0.6354, 0.535], ["O", "4e", 0.267, 0.0352, 0.7225], ["O", "4e", 0.3127, 0.0546, 0.5683], ["O", "4e", 0.3247, 0.2477, 0.6654], ["O", "4e", 0.3885, 0.7168, 0.4261], ["O", "4e", 0.4006, 0.1061, 0.9104], ["O", "4e", 0.4693, 0.6664, 0.0926]], "relaxed_in": "LDA", "starting_structure": "a measured one from the Crystallography Open Database", "before_relaxation": {"space_group": "P2_1/c", "cell": {"a": 7.85, "b": 9.95, "c": 14.381, "beta": 120.96}, "sites": [["Ca", "4e", 0.0176, 0.1179, 0.3476], ["Ca", "4e", 0.3633, 0.0809, 0.0667], ["B", "4e", 0.083, 0.568, 0.681], ["B", "4e", 0.131, 0.709, 0.551], ["B", "4e", 0.221, 0.108, 0.802], ["B", "4e", 0.224, 0.18, 0.208], ["B", "4e", 0.278, 0.673, 0.869], ["B", "4e", 0.29, 0.586, 0.035], ["B", "4e", 0.303, 0.106, 0.654], ["B", "4e", 0.436, 0.707, 0.541], ["O", "4e", 0.008, 0.147, 0.926], ["O", "4e", 0.069, 0.025, 0.802], ["O", "4e", 0.121, 0.654, 0.044], ["O", "4e", 0.149, 0.25, 0.261], ["O", "4e", 0.197, 0.049, 0.178], ["O", "4e", 0.219, 0.577, 0.916], ["O", "4e", 0.221, 0.668, 0.761], ["O", "4e", 0.259, 0.637, 0.538], ["O", "4e", 0.272, 0.037, 0.725], ["O", "4e", 0.31, 0.054, 0.57], ["O", "4e", 0.317, 0.248, 0.663], ["O", "4e", 0.386, 0.719, 0.426], ["O", "4e", 0.397, 0.11, 0.912], ["O", "4e", 0.471, 0.665, 0.093]]}}, "values": {"volume_Å3_per_atom": 9.46, "density_g_per_cm3": 2.86, "formation_energy_eV_per_atom": -2.94, "band_gap_eV": 5.77, "least_direct_gap_eV": 5.77, "magnetic_order": "none"}, "measured": ["The calculation began from the structure of COD 1531019 (Zayakina and Brovkin, Kristallografiya, 1977)."], "notes_on_the_results": {"notes": ["Relaxed CaB₄O₇: space group P2_1/c, 96 atoms in the primitive cell, 9.46 Å³ per atom, 2.86 g/cm³", "Neighbours: Ca1 has 8 O at 2.30 to 2.81 Å. Ca2 has 8 O (7 at 2.23 to 2.50 and 1 at 3.08 Å) [1 more O at 3.27 Å]. B1, B3, B6 and B8 have 4 O at 1.41 to 1.52 Å. B2, B4, B5 and B7 have 3 O at 1.34 to 1.40 Å. O1 and O13 have 2 B at 1.39 to 1.52 Å (115 to 128° apart) and 2 Ca at 2.39 to 2.58 Å. O2, O3, O4, O5, O6, O11 and O12 have 2 B at 1.35 to 1.52 Å (117 to 136° apart) and 1 Ca at 2.28 to 2.50 Å. O7 and O10 have 2 B at 1.34 to 1.46 Å (123 to 128° apart) and 1 Ca at 2.62 to 2.81 Å. O8 has 2 B at 1.35 and 1.51 Å (120° apart) and 1 Ca at 2.23 Å. O9 has 2 B at 1.36 and 1.50 Å (122° apart) and 2 Ca at 2.39 and 3.08 Å. O14 has 2 B at 1.41 and 1.42 Å (109° apart). The shortest Ca–B distance is 2.80 Å and Ca–Ca 3.82 Å.", "Formation energy: −2.940 eV per atom, from fcc Ca (space group Fm-3m), α-rhombohedral B (space group R-3m) and O₂ molecules.", "Magnetism: no moments survive from a start with parallel spins.", "Band gap (LDA): 5.77 eV, direct, at Γ."]}, "run_times": {"this_calculation": ["The learned potential PET-MAD, first guess at the structure, which DFT may not use (96 atoms): 63 s on 4 vCPUs (AMD EPYC).", "LDA single point, 2 runs (96 atoms): 33 s (12 k-points, spin-polarised) and 59 s (54 k-points) on 16 vCPUs (Intel Xeon).", "LDA relaxation (96 atoms, 12 k-points, 7 steps): 2.5 min on 16 vCPUs (Intel Xeon).", "LDA single point with band energies, 2 runs (96 atoms, 12 k-points): 44 s (bands at 15 k-points) and 46 s (bands at 55 k-points) on 16 vCPUs.", "Together these used 93 vCPU-minutes."]}}